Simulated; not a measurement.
{"formula": "Ag3MnCl7", "space_group": "Cm", "property": "Bader charges", "method": {"name": "r²SCAN+U+rVV10 (U = 1.7 eV on Mn), with Bader's analysis of the density", "program": "our DFT code", "known_error": "In our tests on over 100 crystals, our DFT code's and VASP's mean charges of an element differed by 0.01 e in the median, and by about 0.3 e at most, in perchlorates, where our DFT code's match a calculation with all the electrons."}, "notes": ["A Bader charge is not an oxidation state: in a salt it's usually smaller, and in an alloy it also counts how the atoms share the space.", "Our own script averages the atoms' charges, and gives any maximum of the density on a bond between two like atoms of a non-metal or metalloid to those atoms.", "Electrons between the atoms, as in an electride, count as an atom's unless the density has a maximum there.", "The remaining notes are on the crystal's structure and ground state.", "r²SCAN+U+rVV10 can choose the wrong magnetic order, or give one to a crystal that really has none."], "caution": "The crystal's structure or ground state is in some doubt; see the notes after the results.", "structure": {"cell": {"a": 11.899, "b": 7.206, "c": 7.649, "beta": 125.64}, "sites": [["Ag", "2a", 0, 0, 0], ["Ag", "4b", 0.0001, 0.2975, 0.4456], ["Mn", "2a", 0.5965, 0, -0.0368], ["Cl", "2a", 0.0905, 0, 0.3858], ["Cl", "2a", 0.4764, 0, 0.1412], ["Cl", "2a", 0.706, 0, 0.7467], ["Cl", "4b", -0.0568, 0.2683, 0.7258], ["Cl", "4b", 0.2415, 0.263, 0.1798]], "relaxed_in": "r²SCAN+U+rVV10 (U = 1.7 eV on Mn)", "starting_structure": "a calculated one from the Alexandria database"}, "values": {"mean_charges_e": {"Ag": 0.71, "Mn": 1.58, "Cl": -0.53}, "mean_basin_volumes_Å3": {"Ag": 19.4, "Mn": 9.6, "Cl": 27.5}}, "ground_state": {"method": "r²SCAN+U+rVV10", "program": "our DFT code", "energy_above_hull_meV_per_atom": 91, "magnetic_order": "ferromagnetic", "kind_of_order_is_decided_in_this_method": false}, "notes_on_the_results": {"notes": ["The basins leave out 2% of the cell, where the density is under 0.001 electrons per bohr³.", "The remaining notes are on the crystal's structure and ground state.", "The crystal's relaxation moved far from the starting structure.", "The crystal comes out as a metal with its U, which suits insulators: a U favours moments, and an order of charges or orbitals that would open a gap can be missed."]}, "run_times": {"this_property": ["Our DFT code, r²SCAN+U+rVV10 single point with Bader charges (11 atoms, 392 k-points, spin-polarised): 2.7 min on 16 vCPUs (Intel Xeon)."]}}